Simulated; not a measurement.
{"material": "amorphous SiO₂/largely crystalline HfO₂ with an oxide layer of 50% Ac and 50% Zr", "family": "dipole layers between amorphous silica and largely crystalline hafnia", "design": {"dopant": "Zr", "codopant": "Ac", "share": 50}, "added_cations_1e14_per_cm2": {"Ac": 3.63, "Zr": 3.63}, "method": "Learned potentials made this structure. NEP89 quenched the two films, and PET-MAD relaxed them, and then, with every mass set to 25 u, melted the middle of the stack at 5000 K, held it at 3200 K for 4.5 ps, cooled it to 1400 K in 9 ps and then to 100 K, and relaxed it. r²SCAN at 500 eV (PAW, Γ point, dipole correction) then relaxed it for up to 12 steps, towards 0.12 eV/Å. Atoms tagged 0 stayed where the potentials put them, and those tagged 2 moved as one body. The undoped stacks' and crystalline oxides' values were calculated beforehand in the DFT code, with the same PAW files. A threshold shift is the vacuum step of a blank, which is the same stack with a layer of HfO₂, less this stack's.", "check_against_measurements": "This method missed its check: for six elements, differences between mean shifts were 0.32 V off, where 0.25 was allowed and predicting no change gives 0.44. That supports a large change's direction, and not its size. The other quantities are unchecked. No measured shift was compared for Ac. No measured shift was compared for Zr.", "limits": "There is no silicon channel, gate metal or fixed charge, and the layer was put at the interface by hand. The potentials have no explicit long-range electrostatics. PET-MAD's energies favour large dipoles more than r²SCAN's do, so it probably exaggerates differences between layers. The slab's free faces can set its gap. The melt's height is fixed by an assumed volume for each oxide, which the added thickness mostly repeats.", "note": "This is one small glass. Its step scatters from glass to glass by 0.6 to 1.2 V, depending on the layer, so only the mean of many is a prediction. A state's shares are as the DFT code divides it among the atoms, and another division would give other shares.", "zero_of_the_shifts": "The blank only adds HfO₂ to HfO₂, which should shift nothing, yet its vacuum step lies 0.26 ± 0.05 V from that of the stack with no layer, for an unknown cause. So the zero of these shifts is unsure by about that much, and those from the blank were mostly more negative than the measured ones.", "threshold_shift_of_all_cells_V": {"mean": -0.488, "standard_error": 0.071, "cells": 126, "mean_from_the_stack_with_no_layer": -0.225}, "r2SCAN": {"vacuum_step_hafnia_less_silica_eV": -1.367, "slab_gap_eV": 4.005, "highest_filled_state_shares": {"O": 0.93, "Si": 0.01, "Hf": 0.03, "Zr": 0.01, "Ac": 0.03}, "lowest_empty_state_shares": {"O": 0.51, "Si": 0.01, "Hf": 0.11, "Zr": 0.29, "Ac": 0.09}, "threshold_shift_V": 0.619, "largest_force_left_eV_per_angstrom": 0.105, "dopants": {"Ac": {"effective_coordination_number": 5.98, "oxygen_bond_angstrom": 2.543, "share_of_its_oxygens_on_Si": 0.39, "share_of_its_oxygens_on_Hf": 0.65}, "Zr": {"effective_coordination_number": 4.73, "oxygen_bond_angstrom": 2.037, "share_of_its_oxygens_on_Si": 0.47, "share_of_its_oxygens_on_Hf": 0.29}}, "Si_O_Si_bridges": 39, "oxygens_on_one_Si": 18, "O_O_bonds": 0}, "structure_from_the_learned_potentials": {"cell_angstrom": [10.5, 10.5, 29.0], "elements": "O Si Si O Si Si O O O O O O O O Si Si O Si O O Si O Si O O O O O O O O O Si Si Si Si O Si O O O O O O O O O Si Si Si O O Si O Si Si Si O O Si O Si O O O O O O O O Si O O O O Hf O Hf Hf O O Hf O O Hf O O O O O O O O O Hf O O O O Hf Hf O Hf Hf Hf O O Hf O Hf O O Hf Hf Hf O Hf O Hf Hf O Hf O O O O O O O O O O O O Hf O O Hf O O Hf Hf O O O O Zr O Ac Zr O O O Zr O Ac O Ac O O O Ac O O O Zr", "tags": "0011110101001001111010101000011110000011100111111000010001011110000010012121122121112112222211121212122112222122222112121111111221211112222112121111111111111111111111", "positions_angstrom": [[3.792, 8.636, 7.41], [7.759, 6.128, 5.677], [9.188, 1.185, 9.141], [9.219, 8.819, 13.679], [10.478, 8.776, 8.644], [1.874, 9.636, 10.818], [2.529, 9.743, 5.481], [4.045, 3.567, 11.788], [0.84, 8.974, 7.284], [9.637, 7.424, 8.595], [9.82, 1.981, 7.813], [0.315, 0.647, 5.793], [1.118, 8.621, 9.817], [5.934, 2.507, 5.387], [5.158, 8.145, 8.151], [1.527, 7.788, 15.171], [9.848, 6.835, 11.58], [3.145, 1.226, 8.817], [6.583, 9.739, 11.758], [5.305, 6.587, 7.769], [10.353, 1.292, 11.891], [7.894, 6.068, 7.288], [4.199, 3.507, 10.209], [7.062, 10.428, 5.341], [5.658, 2.836, 9.855], [6.581, 5.103, 5.229], [7.075, 1.338, 7.539], [5.059, 8.904, 5.104], [7.426, 7.683, 5.268], [5.249, 8.442, 9.749], [0.494, 10.258, 11.626], [6.153, 5.219, 13.905], [8.478, 6.144, 11.074], [0.003, 4.905, 5.816], [1.467, 10.311, 6.566], [2.9, 5.617, 5.61], [6.392, 8.9, 7.409], [5.436, 4.038, 5.694], [3.275, 2.744, 14.677], [4.159, 5.008, 9.596], [7.608, 1.304, 9.731], [0.161, 3.307, 5.663], [8.515, 2.015, 5.49], [7.324, 7.266, 10.865], [9.045, 1.171, 12.785], [10.069, 1.803, 10.376], [2.975, 2.677, 9.526], [7.652, 4.518, 13.592], [6.191, 1.675, 8.847], [7.073, 1.446, 5.92], [10.377, 5.223, 7.415], [4.625, 1.343, 8.118], [3.629, 8.592, 5.774], [8.743, 5.28, 9.692], [6.535, 8.962, 5.77], [9.963, 1.967, 6.193], [4.356, 5.309, 8.034], [1.057, 2.041, 12.701], [9.2, 5.596, 5.095], [6.845, 6.465, 16.548], [2.86, 0.174, 10.067], [6.1, 8.312, 11.186], [9.556, 10.095, 8.932], [1.372, 5.433, 5.142], [4.016, 4.548, 5.023], [2.956, 5.472, 7.236], [5.168, 4.098, 7.31], [2.117, 0.875, 7.639], [9.032, 4.824, 14.438], [3.246, 7.139, 5.202], [9.157, 5.873, 8.268], [8.005, 4.978, 12.083], [4.254, 7.466, 23.977], [0.575, 4.315, 16.271], [0.757, 10.28, 23.932], [7.684, 2.641, 18.674], [7.496, 5.018, 16.405], [0.756, 3.66, 22.442], [4.257, 8.912, 22.455], [0.694, 3.939, 20.242], [6.008, 5.075, 21.96], [2.44, 10.359, 19.878], [6.359, 6.6, 18.124], [4.259, 6.286, 19.778], [4.255, 3.659, 22.444], [7.784, 6.481, 20.157], [4.028, 1.131, 19.709], [6.008, 10.325, 21.97], [0.755, 5.025, 23.917], [7.754, 10.279, 23.931], [7.758, 5.026, 23.917], [2.506, 5.074, 21.961], [6.025, 1.49, 18.248], [9.542, 6.547, 18.311], [5.991, 0.003, 19.782], [7.753, 2.222, 23.973], [5.547, 6.989, 15.783], [7.753, 7.466, 23.976], [7.819, 3.904, 20.288], [6.005, 6.321, 23.547], [7.884, 7.966, 18.744], [4.254, 2.22, 23.975], [0.756, 8.913, 22.457], [0.565, 2.592, 17.671], [9.483, 5.492, 16.467], [2.506, 2.545, 22.16], [9.506, 7.799, 22.165], [7.756, 8.912, 22.456], [9.504, 10.325, 21.976], [6.028, 5.387, 19.889], [6.005, 7.798, 22.164], [2.505, 10.326, 21.973], [9.505, 6.32, 23.547], [9.504, 1.078, 23.556], [2.505, 6.321, 23.547], [7.782, 1.211, 20.087], [9.565, 5.206, 19.909], [0.756, 2.222, 23.972], [9.574, 0.156, 19.761], [6.005, 1.074, 23.554], [2.429, 8.924, 12.134], [0.757, 7.783, 18.61], [9.539, 9.202, 18.301], [4.231, 3.849, 20.323], [2.504, 3.472, 18.243], [1.162, 9.298, 14.635], [0.918, 1.154, 19.326], [9.505, 2.546, 22.162], [4.26, 10.278, 23.929], [4.269, 9.214, 20.239], [4.257, 5.025, 23.918], [2.21, 9.228, 18.228], [5.158, 7.63, 12.34], [0.688, 9.199, 20.32], [0.182, 8.232, 12.697], [9.506, 5.074, 21.96], [6.004, 2.546, 22.161], [7.754, 3.661, 22.443], [2.506, 7.8, 22.165], [2.228, 6.43, 18.189], [2.4, 5.177, 19.778], [2.506, 1.076, 23.555], [7.828, 9.235, 20.327], [0.756, 7.466, 23.976], [8.089, 7.514, 16.472], [9.238, 1.447, 18.016], [7.02, 0.764, 13.08], [9.346, 4.011, 18.096], [9.349, 10.042, 15.709], [4.357, 2.777, 18.661], [7.018, 2.988, 13.559], [0.789, 1.492, 16.113], [3.143, 7.724, 15.305], [4.615, 6.734, 13.991], [3.496, 5.185, 13.813], [2.74, 0.574, 13.905], [6.305, 9.219, 18.289], [1.27, 4.17, 14.021], [4.996, 1.333, 13.235], [0.53, 7.446, 16.417], [7.288, 0.182, 14.842], [4.174, 7.869, 17.859], [0.748, 6.469, 20.18], [5.996, 3.986, 18.416], [1.028, 6.813, 13.938], [4.841, 3.388, 13.58]]}, "structure_after_r2SCAN": {"cell_angstrom": [10.5, 10.5, 29.0], "elements": "O Si Si O Si Si O O O O O O O O Si Si O Si O O Si O Si O O O O O O O O O Si Si Si Si O Si O O O O O O O O O Si Si Si O O Si O Si Si Si O O Si O Si O O O O O O O O Si O O O O Hf O Hf Hf O O Hf O O Hf O O O O O O O O O Hf O O O O Hf Hf O Hf Hf Hf O O Hf O Hf O O Hf Hf Hf O Hf O Hf Hf O Hf O O O O O O O O O O O O Hf O O Hf O O Hf Hf O O O O Zr O Ac Zr O O O Zr O Ac O Ac O O O Ac O O O Zr", "tags": "0011110101001001111010101000011110000011100111111000010001011110000010012121122121112112222211121212122112222122222112121111111221211112222112121111111111111111111111", "positions_angstrom": [[3.792, 8.636, 7.41], [7.759, 6.128, 5.677], [9.192, 1.168, 9.138], [9.096, 8.594, 13.544], [10.49, 8.756, 8.648], [1.885, 9.59, 10.814], [2.529, 9.743, 5.481], [3.964, 3.51, 11.773], [0.84, 8.974, 7.284], [9.627, 7.418, 8.605], [9.82, 1.981, 7.813], [0.315, 0.647, 5.793], [1.141, 8.562, 9.805], [5.934, 2.507, 5.387], [5.158, 8.145, 8.151], [1.453, 7.616, 15.034], [9.802, 6.698, 11.498], [3.143, 1.213, 8.818], [6.589, 9.646, 11.7], [5.305, 6.587, 7.769], [10.322, 1.165, 11.886], [7.894, 6.068, 7.288], [4.175, 3.484, 10.204], [7.062, 10.428, 5.341], [5.637, 2.803, 9.875], [6.581, 5.103, 5.229], [7.075, 1.338, 7.539], [5.059, 8.904, 5.104], [7.426, 7.683, 5.268], [5.222, 8.432, 9.734], [0.435, 10.14, 11.568], [6.114, 5.124, 13.807], [8.422, 6.031, 11.012], [0.003, 4.905, 5.816], [1.467, 10.311, 6.566], [2.9, 5.617, 5.61], [6.392, 8.9, 7.409], [5.436, 4.038, 5.694], [3.274, 2.666, 14.689], [4.162, 4.991, 9.593], [7.612, 1.294, 9.72], [0.161, 3.307, 5.663], [8.515, 2.015, 5.49], [7.289, 7.168, 10.774], [9.01, 1.021, 12.771], [10.065, 1.758, 10.39], [2.953, 2.673, 9.492], [7.593, 4.409, 13.494], [6.186, 1.664, 8.851], [7.073, 1.446, 5.92], [10.377, 5.223, 7.415], [4.625, 1.343, 8.118], [3.629, 8.592, 5.774], [8.725, 5.187, 9.633], [6.535, 8.962, 5.77], [9.963, 1.967, 6.193], [4.356, 5.309, 8.034], [1.036, 1.878, 12.699], [9.2, 5.596, 5.095], [6.787, 6.266, 16.403], [2.834, 0.155, 10.047], [6.092, 8.226, 11.139], [9.569, 10.078, 8.927], [1.372, 5.433, 5.142], [4.016, 4.548, 5.023], [2.956, 5.472, 7.236], [5.168, 4.098, 7.31], [2.117, 0.875, 7.639], [8.994, 4.729, 14.3], [3.246, 7.139, 5.202], [9.157, 5.873, 8.268], [7.918, 4.843, 11.972], [4.179, 7.239, 23.814], [0.465, 4.036, 16.123], [0.681, 10.053, 23.769], [7.622, 2.408, 18.503], [7.422, 4.812, 16.25], [0.681, 3.433, 22.279], [4.181, 8.685, 22.292], [0.613, 3.701, 20.097], [5.933, 4.848, 21.797], [2.36, 10.131, 19.713], [6.306, 6.357, 17.986], [4.192, 6.029, 19.637], [4.18, 3.432, 22.281], [7.715, 6.248, 20.026], [3.938, 0.89, 19.47], [5.933, 10.098, 21.807], [0.68, 4.799, 23.754], [7.678, 10.052, 23.768], [7.683, 4.8, 23.754], [2.431, 4.847, 21.798], [5.967, 1.256, 18.092], [9.477, 6.33, 18.179], [5.913, -0.22, 19.616], [7.678, 1.995, 23.81], [5.495, 6.86, 15.68], [7.678, 7.24, 23.812], [7.732, 3.664, 20.133], [5.93, 6.095, 23.384], [7.82, 7.73, 18.611], [4.179, 1.993, 23.812], [0.681, 8.686, 22.294], [0.525, 2.375, 17.512], [9.416, 5.266, 16.326], [2.431, 2.318, 21.997], [9.431, 7.572, 22.002], [7.68, 8.686, 22.293], [9.429, 10.099, 21.812], [5.964, 5.135, 19.721], [5.93, 7.572, 22.001], [2.43, 10.099, 21.81], [9.43, 6.093, 23.384], [9.429, 0.851, 23.393], [2.43, 6.094, 23.384], [7.721, 0.983, 19.919], [9.491, 4.973, 19.748], [0.68, 1.995, 23.808], [9.509, -0.069, 19.597], [5.93, 0.847, 23.391], [2.458, 8.918, 12.132], [0.693, 7.545, 18.458], [9.472, 8.972, 18.159], [4.177, 3.59, 20.155], [2.417, 3.264, 18.113], [1.004, 9.11, 14.534], [0.84, 0.924, 19.206], [9.43, 2.32, 21.998], [4.184, 10.051, 23.766], [4.198, 8.994, 20.094], [4.182, 4.798, 23.754], [2.138, 9.008, 18.064], [5.134, 7.523, 12.248], [0.621, 8.96, 20.168], [0.104, 8.129, 12.591], [9.431, 4.847, 21.796], [5.929, 2.319, 21.998], [7.679, 3.434, 22.279], [2.431, 7.573, 22.002], [2.155, 6.186, 18.039], [2.333, 4.935, 19.611], [2.43, 0.85, 23.392], [7.758, 9.006, 20.182], [0.68, 7.239, 23.813], [8.035, 7.308, 16.351], [9.187, 1.219, 17.839], [6.96, 0.667, 13.027], [9.254, 3.793, 17.96], [9.245, 9.8, 15.621], [4.29, 2.554, 18.457], [6.99, 2.876, 13.525], [0.908, 1.196, 16.06], [3.071, 7.641, 15.204], [4.567, 6.636, 13.894], [3.481, 5.084, 13.774], [2.681, 0.433, 14.037], [6.245, 8.996, 18.149], [1.276, 4.073, 13.847], [4.947, 1.243, 13.19], [0.454, 7.192, 16.261], [7.164, 0.005, 14.766], [4.121, 7.635, 17.737], [0.681, 6.229, 20.032], [5.929, 3.75, 18.234], [1.024, 6.672, 13.764], [4.805, 3.27, 13.554]]}, "run_times": ["melt and quench of 2 cells with the learned potential PET-MAD, 64 runs (166 atoms): 3,029 to 5,940 s each on 4 vCPUs (AMD EPYC, Intel Xeon).", "r²SCAN relaxation, 128 runs (166 atoms): 300 to 3,095 s each on 16 vCPUs (AMD EPYC, Intel Xeon).", "HSE06 single point, 4 runs (166 atoms): 790 to 1,558 s each on 16 vCPUs (AMD EPYC, Intel Xeon)."]}